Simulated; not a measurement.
{"formula": "Ga2O3", "space_group": "Pbcn", "property": "point defect", "of": {"defect": "O vacancy", "site": ["O", "4c", 0, 0.9525, 0.25]}, "method": {"name": "HSE06 supercell at one k-point, with the atoms held where r²SCAN left them after a search in PBEsol, and corrected for its size", "program": "VASP 6.6.1, with our DFT code for the band gap and the permittivities, and pydefect 0.10.1 for the correction", "known_error": "Seven anion vacancies' levels were 0.5 eV from measured ones on average."}, "notes": ["The remaining notes are on the crystal's structure and ground state.", "The gap in r²SCAN is typically 20 to 30% too narrow, by our tests."], "caution": "Some of these results are doubtful; see the notes after them.", "values": {"host_band_gap_eV": 4.3, "stable_charges": null, "transition_levels": [{"charges": "+2/0", "above_valence_band_eV": null, "below_conduction_band_eV": null}]}, "structure": {"cell": {"a": 7.351, "b": 4.996, "c": 5.11}, "sites": [["Ga", "8d", 0.1138, 0.2473, 0.0286], ["O", "4c", 0, 0.9525, 0.25], ["O", "8d", 0.1538, 0.3925, 0.3971]], "relaxed_in": "r²SCAN", "starting_structure": "a calculated one from the Materials Cloud three-dimensional crystals database, as copied in the data set Massive Atomic Diversity"}, "ground_state": {"method": "r²SCAN", "program": "our DFT code", "energy_above_hull_meV_per_atom": 77, "magnetic_order": "none"}, "notes_on_the_results": {"notes": ["Charges from +2 to 0 were calculated, in a supercell of 80 atoms whose images lie 10.0 Å apart. There, at one mean-value k-point, away from Γ, VASP relaxed seven defect structures with PBEsol, and then, with r²SCAN, the best at each charge that the defect held. A relaxation stops, often at its first step in the second functional, once it is predicted to gain under 4 meV more in the first or 8 meV in the second, and that gain is counted. One that runs out of steps may have up to 50 meV left. The size correction (after Kumagai and Oba) uses a static permittivity of 13.2 to 19.3 by axis. Of two sites it is on the one that is lowest at a charge of +2, by 0.69 eV in PBEsol. Its other charges were started only there, and on another site its levels may differ.", "VASP then ran HSE06 on two of the defect's structures and on the perfect cell, with the atoms held. Those are the states that were stable in r²SCAN or might become so, and the hybrid hasn't tested any other charge. The valence-band top is the perfect cell's highest level, moved by r²SCAN's step from its k-point to the true top, and the gap of 4.3 eV is HSE06's by our DFT code.", "As the Fermi level rises through the gap, the defect's charge seems to go from +2 to 0. (+2/0) isn't settled: at a charge of +1, the search for a trapped electron found only one that has at most a quarter of its orbital on any one atom, and whose depth this method can't give. Whatever that state's energy, the charges +2 and 0 cross 3.70 eV above the valence-band top and 0.59 eV below the conduction-band bottom. The charge of 0 may not be stable at all, since the state at a charge of +1 may lie lower. No negative state was found to be stable in the gap.", "Counting from the valence-band top, the study from r²SCAN's energies, in the same gap, has (+2/0) unsettled at 3.65 eV. Not all of that study's levels are settled.", "At a charge of +2, its 4 nearest Ga (at first 1.93 to 2.04 Å away) move about 0.2 Å outwards. At a charge of 0, its 4 nearest Ga (at first 1.93 to 2.04 Å away) move by up to 0.1 Å outwards and 0.3 Å inwards.", "No run was made at a negative charge, since the search stops where PBEsol shows no level of the defect's own for more electrons, so such a state isn't ruled out.", "HSE06 often makes so wide a gap too narrow, by a few tenths of an eV or, in the widest, by over 2 eV, so levels may lie further from one edge or both than is given, and one just inside the true gap may be missed.", "The remaining notes are on the crystal's structure and ground state.", "The crystal lies 77 meV per atom above another structure of this formula, a measured one (COD 2004987) in space group C2/m."]}, "run_times": {"this_property": ["Our DFT code, r²SCAN single point (20 atoms, 75 k-points): 8 s on 4 vCPUs (AMD EPYC).", "Our DFT code, HSE06 single point with band energies (20 atoms, 36 k-points, bands at 4 k-points): 67 s on 16 vCPUs (AMD EPYC).", "Our DFT code, r²SCAN single point with band energies (20 atoms, 96 k-points, bands at 4 k-points): 11 s on 4 vCPUs (AMD EPYC).", "Our DFT code, r²SCAN DFPT Γ-point phonons, permittivity and Born charges with their ground state (20 atoms, 75 k-points, further k-points of its own for the field's response): 37 s on 16 vCPUs (AMD EPYC).", "pydefect, finite-size charge corrections, 14 runs: 2 to 3 s each on 4 vCPUs (AMD EPYC), summing to 30 s.", "Its runs, timed or not, include those on the perfect crystal, and the semilocal search for the defect's structures."]}}